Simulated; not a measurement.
{"series": "The residual resistivity of Ta (bcc) with Ru on sites of Ta", "what_changes": "their number", "about": "These values are gathered from the members' own records, and the series may have further members that aren't given here. A pair of members is compared in the methods that have both. The methods disagree on it if two put it in opposite orders, each by more than any stated margin, and it's otherwise too close to tell if one is within that margin. Signs are counted likewise. A percentage is null where the mean size is within the margin. Agreement between methods doesn't show that they're right.", "quantities": [{"quantity": "the residual resistivity, in µΩ·cm", "methods_and_checks": ["The Kubo–Greenwood formula on plane-wave DFT in VASP, with our own extrapolation from an added scattering rate η to none, in three random supercells of about 200 sites, with their atoms at rest after relaxations by a learned potential and then PBEsol. The cells' scatter leaves a value unsure by several per cent or more, in all the methods alike, so close members' order is unsure. We didn't calculate whether a crystal would hold so much disorder. We compared about 680 of our results with about 3 defects for each 100 sites, in PBEsol, with the dilute limit by another method and program, which they needn't match exactly. In hosts with ample carriers, about 530 defects with no spin gave a median of 0.99 times that limit, with four fifths between 0.78 and 1.22 times, and all between 0.3 and 2.5. Another 70 weak scatterers, whose limit is under 5 µΩ·cm, gave 0.8 to 2.3 times, and 34 that were run with spin 0.2 to 1.9. In semimetals and other hosts with few carriers, 46 gave 0.1 to 3.3 times. That leaves out the cases that we call unresolved and ten whose guests lay in another place, and no larger amount was compared. The functionals share these errors, so their spread is no bound on them. This method narrowly passed its lab check on crystals. r²SCAN (or PBEsol, for three with moments) was off by a factor of 1.32 on average, where our limit for passing is 1.35, against the measured residual resistivities of 21 crystals with 2 to 26% of vacancies or solutes. It gave 0.6 to 1.3 times the measured value, but 3.5 times for one nitride whose perfect crystal is unstable. It put in the right order all ten pairs that differ only in amount, and whose measured values differ by over 20%. None had interstitials or exchanged atoms, and none was of NiAl, TiN, Ru, Mo, Rh or Ir."], "members": [{"member": "3.0 for each 100 of all its sites", "r²SCAN": 5.2, "PBEsol": 5.5, "LDA": 5.6}, {"member": "6.0 for each 100 of all its sites", "r²SCAN": 9.7, "PBEsol": 9.9, "LDA": 10.4}, {"member": "12.0 for each 100 of all its sites", "r²SCAN": 20.1, "PBEsol": 19.0, "LDA": 18.4}], "agreement": {"margin": 2.0, "all methods": {"on_each_member's_sign": {"agree": 3, "disagree": 0}, "on_each_pair's_order": {"agree": 3, "disagree": 0}}, "PBEsol against r²SCAN": {"on_each_member's_sign": {"agree": 3, "disagree": 0}, "on_each_pair's_order": {"agree": 3, "disagree": 0}, "mean_difference": -0.2, "mean_absolute_difference_as_percent_of_the_mean_size": 4.6, "mean_absolute_difference_in_changes_between_members_as_percent_of_their_mean_size": 9.4}, "LDA against r²SCAN": {"on_each_member's_sign": {"agree": 3, "disagree": 0}, "on_each_pair's_order": {"agree": 3, "disagree": 0}, "mean_difference": -0.2, "mean_absolute_difference_as_percent_of_the_mean_size": 8.0, "mean_absolute_difference_in_changes_between_members_as_percent_of_their_mean_size": 16.1}}}]}